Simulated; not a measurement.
{"material": "amorphous Hf₀.₈Si₀.₂O₂ on 4H-SiC", "family": "amorphous insulators on GaN and silicon carbide", "design": {"channel": "4H-SiC", "host": "Hf", "guest": "Si", "share": 0.2, "nitrogen": 0}, "what": "one cell of amorphous Hf₀.₈Si₀.₂O₂", "formula": "Hf28O70Si7", "method": "Quenched from the melt with the learned potential PET-MAD, which also gave the vibrations, and relaxed with its cell in r²SCAN (our DFT code). The gap with vibrations is from one snapshot, so its difference from the gap at rest is noisy. A gap is at Γ. It passes over one filled level for every 20 anions, and up to as many empty ones that are spread over fewer than ten atoms. The optical permittivity is from r²SCAN in VASP.", "check_against_measurements": {"summary": "Barriers for holes were compared with 18 photoemission values from three groups, mostly of simple oxides on GaN. A change of insulator within one group's values was 0.63 eV off, against 1.03 eV for predicting no change, but among the metal oxides alone it was hardly better than predicting no change. Barriers for electrons failed the same check (1.6 eV off, no better than no change), and oxynitrides, the interface's own dipole and the other properties are unchecked.", "properties": {"barrier for holes": {"bar": "missed, with an error in a change of 0.63 eV, where 0.5 was allowed and predicting no change gives 1.03", "least_change_taken_as_resolved": "0.65 eV"}}, "failed": {"barrier for electrons": "an error in a change of 1.63 eV, against a bar of 0.50 and 1.60 for predicting no change"}}, "known_limit": "Against 12 measured cases on GaN and SiC, ten of this method's conduction edges were within about 0.8 eV, as often high as low. MgO's was about 3 eV too low, and that of an oxide of Al and Ti 1.5 eV too high. So a change in the barrier for electrons between insulators was no better than predicting none.", "caveats": ["By our own rule, a cell is partly crystallised if its cations' strongest Bragg peak is over half a perfect crystal's. Glassy ones have 0.15 to 0.4 of it, and some lie between.", "The hybrid's gaps of these glasses can miss those of real films by about 2 eV either way. Silica's is 9.9 eV against a measured 8.9 (Afanas'ev and Stesmans, 2000), and MgO's barriers on GaN are 2.3 eV for holes and 0.1 for electrons, against a measured 1.2 and 2.8 (Supardan and colleagues, 2019)."], "quench_ps": 13.8, "partly_crystallised": false, "density_g_cm3": 6.925, "optical_permittivity_zz": 3.405, "gap_ev": {"r2scan": 4.617, "hse06": 5.696, "dielectric_dependent_pbe0": 6.869, "dielectric_dependent_pbe0_with_vibrations": 6.538}, "cations": {"Hf": {"anions_around": 6.071, "median_bond_angstrom": 2.092}, "Si": {"anions_around": 4.0, "median_bond_angstrom": 1.62}}, "largest_force_left_ev_angstrom": 0.028, "structure_from_learned_potential": {"lattice_angstrom": [[11.621, 0.0, 0.0], [0.0, 11.621, 0.0], [0.0, 0.0, 11.621]], "sites_fractional": [["O", 0.262, 0.9444, 0.3551], ["Hf", 0.1135, 0.112, 0.7047], ["Hf", 0.0744, 0.5751, 0.9773], ["O", 0.2157, 0.6056, 0.6997], ["Hf", 0.1132, 0.7736, 0.7508], ["O", 0.161, 0.2405, 0.1081], ["O", 0.2749, 0.7775, 0.8319], ["Hf", 0.5585, 0.4096, 0.1923], ["O", 0.7617, 0.1875, 0.0363], ["O", 0.4271, 0.4814, 0.5529], ["Hf", 0.7757, 0.5773, 0.084], ["O", 0.2427, 0.8839, 0.5795], ["O", 0.939, 0.6401, 0.0729], ["Hf", 0.8434, 0.5221, 0.4051], ["O", 0.6511, 0.0492, 0.8852], ["O", 0.1477, 0.2553, 0.3383], ["O", 0.3751, 0.2702, 0.4205], ["O", 0.9451, 0.2712, 0.9303], ["O", 0.5039, 0.6845, 0.6774], ["Hf", 0.1106, 0.303, 0.9509], ["O", 0.3176, 0.1071, 0.2301], ["O", 0.5694, 0.3642, 0.0228], ["Hf", 0.3739, 0.6403, 0.7711], ["O", 0.4514, 0.7175, 0.3253], ["O", 0.9512, 0.0708, 0.677], ["O", 0.6681, 0.5785, 0.9338], ["O", 0.2931, 0.3283, 0.7261], ["Si", 0.2054, 0.8534, 0.4452], ["O", 0.7321, 0.9474, 0.7008], ["O", 0.8876, 0.9095, 0.1578], ["O", 0.8614, 0.8927, 0.4857], ["Hf", 0.917, 0.8152, 0.0279], ["Si", 0.3775, 0.3407, 0.8344], ["Si", 0.7233, 0.9402, 0.8434], ["O", 0.0628, 0.2961, 0.663], ["O", 0.1826, 0.4187, 0.5084], ["O", 0.6111, 0.8636, 0.5022], ["O", 0.9069, 0.1841, 0.4739], ["Si", 0.342, 0.9826, 0.6242], ["O", 0.2778, 0.0634, 0.7131], ["Hf", 0.3027, 0.7706, 0.0104], ["O", 0.0935, 0.8297, 0.0067], ["O", 0.3044, 0.314, 0.9506], ["O", 0.4373, 0.6758, 0.9295], ["O", 0.2257, 0.6196, 0.019], ["O", 0.1417, 0.1537, 0.8714], ["Hf", 0.2843, 0.1315, 0.4041], ["Hf", 0.0538, 0.2779, 0.4876], ["O", 0.2821, 0.7703, 0.1962], ["O", 0.5278, 0.4844, 0.3532], ["Hf", 0.3431, 0.4337, 0.4153], ["Hf", 0.83, 0.0335, 0.5725], ["O", 0.9125, 0.2182, 0.2275], ["O", 0.3984, 0.3556, 0.2033], ["Hf", 0.135, 0.9929, 0.9604], ["Si", 0.9621, 0.7929, 0.4902], ["O", 0.0081, 0.7726, 0.6193], ["Hf", 0.1736, 0.4348, 0.6806], ["O", 0.25, 0.725, 0.4202], ["O", 0.6344, 0.8276, 0.8509], ["Hf", 0.5835, 0.7368, 0.9987], ["Si", 0.317, 0.6844, 0.3039], ["O", 0.1126, 0.4492, 0.8542], ["O", 0.4988, 0.272, 0.8267], ["O", 0.2919, 0.5497, 0.2943], ["Hf", 0.5932, 0.1918, 0.9549], ["Hf", 0.8664, 0.0764, 0.1311], ["O", 0.017, 0.6808, 0.8515], ["O", 0.642, 0.4641, 0.6909], ["Hf", 0.5831, 0.8342, 0.6612], ["O", 0.8423, 0.9206, 0.9102], ["O", 0.7425, 0.3821, 0.4622], ["Hf", 0.6086, 0.6585, 0.3148], ["Hf", 0.6534, 0.9473, 0.3572], ["O", 0.466, 0.8314, 0.0821], ["Hf", 0.045, 0.3238, 0.2197], ["Hf", 0.3387, 0.2306, 0.112], ["Hf", 0.7684, 0.2168, 0.363], ["O", 0.7494, 0.7488, 0.0487], ["O", 0.0991, 0.9421, 0.7952], ["O", 0.5101, 0.9784, 0.2829], ["O", 0.9714, 0.4041, 0.367], ["Hf", 0.5996, 0.4712, 0.5291], ["O", 0.772, 0.5499, 0.258], ["O", 0.0151, 0.0628, 0.0511], ["Hf", 0.3685, 0.9376, 0.2054], ["O", 0.6875, 0.6059, 0.4695], ["O", 0.0685, 0.855, 0.423], ["O", 0.7548, 0.0663, 0.2672], ["O", 0.4471, 0.9205, 0.6896], ["Hf", 0.6071, 0.4425, 0.853], ["O", 0.5943, 0.5943, 0.1451], ["O", 0.3867, 0.0509, 0.5139], ["O", 0.4258, 0.4753, 0.8284], ["O", 0.6885, 0.7999, 0.2829], ["O", 0.151, 0.1363, 0.5253], ["O", 0.2825, 0.9537, 0.0429], ["O", 0.0579, 0.429, 0.0803], ["Si", 0.8184, 0.301, 0.9691], ["O", 0.7249, 0.3115, 0.8649], ["O", 0.6983, 0.0989, 0.4737], ["O", 0.6593, 0.2952, 0.256], ["O", 0.9238, 0.6684, 0.4393], ["O", 0.8159, 0.4163, 0.0459], ["O", 0.4664, 0.1388, 0.0479]]}, "structure_after_r2scan": {"lattice_angstrom": [[11.523, 0.027, 0.523], [0.027, 11.309, 0.052], [0.523, 0.052, 11.643]], "sites_fractional": [["O", 0.2751, 0.9482, 0.3465], ["Hf", 0.1006, 0.1016, 0.715], ["Hf", 0.0788, 0.5678, 0.9729], ["O", 0.2186, 0.5939, 0.7105], ["Hf", 0.129, 0.7727, 0.7354], ["O", 0.1999, 0.316, 0.1335], ["O", 0.2842, 0.7726, 0.8207], ["Hf", 0.5756, 0.4191, 0.2035], ["O", 0.7353, 0.1825, 0.0614], ["O", 0.4078, 0.4755, 0.5715], ["Hf", 0.7711, 0.5974, 0.0925], ["O", 0.2383, 0.8743, 0.5745], ["O", 0.9347, 0.6487, 0.0564], ["Hf", 0.8369, 0.538, 0.4138], ["O", 0.6694, 0.0218, 0.8915], ["O", 0.14, 0.2511, 0.3506], ["O", 0.3726, 0.269, 0.4334], ["O", 0.9269, 0.2622, 0.9894], ["O", 0.5136, 0.656, 0.6583], ["Hf", 0.1153, 0.2885, 0.986], ["O", 0.3206, 0.1293, 0.2288], ["O", 0.5333, 0.3403, 0.0397], ["Hf", 0.3768, 0.6246, 0.7719], ["O", 0.4451, 0.7234, 0.3219], ["O", 0.938, 0.0659, 0.6818], ["O", 0.6679, 0.5676, 0.9417], ["O", 0.3069, 0.2931, 0.7219], ["Si", 0.2059, 0.859, 0.4375], ["O", 0.7001, 0.9533, 0.675], ["O", 0.9339, 0.9669, 0.0329], ["O", 0.8581, 0.8917, 0.4964], ["Hf", 0.9241, 0.8056, 0.9563], ["Si", 0.382, 0.307, 0.8293], ["Si", 0.7165, 0.9154, 0.8101], ["O", 0.0649, 0.2925, 0.679], ["O", 0.1842, 0.4163, 0.516], ["O", 0.5958, 0.8397, 0.4599], ["O", 0.8982, 0.1969, 0.4873], ["Si", 0.3392, 0.9724, 0.6177], ["O", 0.2666, 0.0421, 0.7175], ["Hf", 0.2906, 0.7725, 0.0058], ["O", 0.1074, 0.8128, 0.0059], ["O", 0.3045, 0.2703, 0.947], ["O", 0.4406, 0.6619, 0.9228], ["O", 0.2298, 0.6062, 0.0105], ["O", 0.1153, 0.1486, 0.8784], ["Hf", 0.2808, 0.1334, 0.4046], ["Hf", 0.0515, 0.2832, 0.5051], ["O", 0.2877, 0.77, 0.1857], ["O", 0.5342, 0.4986, 0.37], ["Hf", 0.353, 0.436, 0.4135], ["Hf", 0.8277, 0.0437, 0.5694], ["O", 0.9082, 0.2569, 0.2411], ["O", 0.4145, 0.3674, 0.2357], ["Hf", 0.1159, 0.9945, 0.9819], ["Si", 0.9677, 0.7998, 0.4948], ["O", 0.0168, 0.7707, 0.6171], ["Hf", 0.1944, 0.4155, 0.6861], ["O", 0.2332, 0.7232, 0.411], ["O", 0.6225, 0.8055, 0.82], ["Hf", 0.5804, 0.734, 0.9832], ["Si", 0.3146, 0.6858, 0.2949], ["O", 0.1203, 0.4254, 0.8668], ["O", 0.5111, 0.2477, 0.8306], ["O", 0.2902, 0.5468, 0.2923], ["Hf", 0.5942, 0.1627, 0.9592], ["Hf", 0.8915, 0.1162, 0.1226], ["O", 0.0205, 0.6825, 0.8466], ["O", 0.6368, 0.4506, 0.7038], ["Hf", 0.5861, 0.8158, 0.6261], ["O", 0.8438, 0.8681, 0.8245], ["O", 0.7319, 0.3935, 0.4697], ["Hf", 0.609, 0.6852, 0.3324], ["Hf", 0.6595, 0.9608, 0.335], ["O", 0.4645, 0.8452, 0.0548], ["Hf", 0.0525, 0.3511, 0.2432], ["Hf", 0.3656, 0.2587, 0.1167], ["Hf", 0.7691, 0.2329, 0.3729], ["O", 0.7515, 0.7631, 0.0183], ["O", 0.0821, 0.9284, 0.8137], ["O", 0.5244, 0.9898, 0.256], ["O", 0.9771, 0.4234, 0.3921], ["Hf", 0.5833, 0.4921, 0.5538], ["O", 0.7737, 0.5678, 0.2677], ["O", 0.0693, 0.1315, 0.0976], ["Hf", 0.3815, 0.9617, 0.1783], ["O", 0.686, 0.6269, 0.4874], ["O", 0.0693, 0.879, 0.4242], ["O", 0.7951, 0.063, 0.2625], ["O", 0.4441, 0.8958, 0.6653], ["Hf", 0.5973, 0.4334, 0.8676], ["O", 0.5958, 0.611, 0.1568], ["O", 0.385, 0.0471, 0.5078], ["O", 0.4158, 0.4505, 0.834], ["O", 0.7053, 0.8106, 0.2576], ["O", 0.1443, 0.1313, 0.5355], ["O", 0.2693, 0.9604, 0.0397], ["O", 0.0322, 0.4352, 0.0887], ["Si", 0.7938, 0.3048, 0.002], ["O", 0.7256, 0.3115, 0.8862], ["O", 0.6949, 0.0946, 0.4645], ["O", 0.6512, 0.2904, 0.2747], ["O", 0.9314, 0.6777, 0.4383], ["O", 0.7616, 0.4173, 0.0836], ["O", 0.463, 0.1065, 0.0568]]}, "run_times": ["r²SCAN and HSE06 on the channel's crystal in our DFT code (8 atoms): 8 s on 16 vCPUs (Intel Xeon).", "melt, quench and vibrations of the glass with PET-MAD, 6 runs (105 atoms): 2,193 to 2,435 s each on 4 vCPUs (AMD EPYC).", "r²SCAN relaxation of the glass in our DFT code, 6 runs (105 atoms): 224 to 977 s each on 16 vCPUs (AMD EPYC, Intel Xeon).", "levels of the glass in our DFT code, once with HSE06 and twice with dielectric-dependent PBE0, 6 runs (105 atoms): 405 to 776 s each on 16 vCPUs (AMD EPYC, Intel Xeon).", "melt and quench of the insulator on the channel with PET-MAD, 10 runs (270 atoms): 1,029 to 2,276 s each on 16 vCPUs (AMD EPYC).", "r²SCAN relaxation of the stack in our DFT code, 10 runs (366 atoms): 193 to 1,001 s each on 16 vCPUs (AMD EPYC, Intel Xeon)."]}